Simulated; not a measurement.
{"formula": "C6H9BBr3P", "space_group": "P2_1/c", "property": "orbital make-up of the electronic states", "method": {"name": "r²SCAN+rVV10, with Löwdin's projections of the states", "program": "our DFT code", "known_error": "In our tests on 61 crystals, our DFT code and VASP agreed within 0.05 eV on a centre and 1 point on a share nine times in ten, but another choice of orbitals often changes a share by 10 to 60% of itself, and typically moves a centre by 0.1 eV, or by 0.3 for an early metal's d and 0.7 for a metal's p."}, "notes": ["Our DFT code projects the states on free atoms' orbitals, made orthogonal by Löwdin's method, and our own script averages over energy, so counts and shares are approximate.", "A shell's centre is the mean energy of the middle 80% of its filled states, over all its element's atoms, and its marks are the means around their 10% and 90% points. Its count includes its share of the bonds, so a formally empty shell has one too.", "Energies are from the valence-band top, and states are counted down to −12 eV, or −17 for C 2p, B 2p, P 3p and Br 4p. A shell may have gaps between its marks, so its centre is a mean and needn't be a level. Weight in a distant band can pull a mark far out, and the centre too.", "The shares of the highest filled and the lowest empty state are means over any states that are degenerate with them. Those within 0.3 eV can differ, since a flatter band nearby can outweigh that state.", "The rest of the states lies in shells that aren't named, such as most elements' outer s, or in no orbital, as between the atoms.", "These states are calculated without spin–orbit coupling, which would split Br 4p.", "The remaining notes are on the crystal's structure and ground state.", "In a crystal of molecules, the gap in r²SCAN+rVV10 was typically 35 to 45% narrower than by G₀W₀ in our tests."], "values": {"filled_shells": {"C 2p": {"electrons_per_atom": 3.2, "centre_eV": null, "lower_mark_eV": null, "upper_mark_eV": -1.1}, "H 1s": {"electrons_per_atom": 0.7, "centre_eV": -5.48, "lower_mark_eV": -9.4, "upper_mark_eV": -2.6}, "B 2p": {"electrons_per_atom": 2.3, "centre_eV": null, "lower_mark_eV": null, "upper_mark_eV": -2.5}, "P 3p": {"electrons_per_atom": 2.7, "centre_eV": null, "lower_mark_eV": null, "upper_mark_eV": -1.5}, "Br 4p": {"electrons_per_atom": 5.3, "centre_eV": -1.33, "lower_mark_eV": -4.0, "upper_mark_eV": -0.2}}, "shares_within_0.3_eV_of_the_valence_band_top_percent": {"Br 4p": 82, "C 2p": 10, "P 3p": 4, "B 2p": 1, "the rest": 2}, "shares_within_0.3_eV_of_the_conduction_band_bottom_percent": {"C 2p": 78, "P 3p": 5, "Br 4p": 2, "B 2p": 2, "H 1s": 1, "the rest": 12}, "shares_of_the_highest_filled_state_percent": {"Br 4p": 74, "C 2p": 11, "P 3p": 9, "B 2p": 3, "H 1s": 1, "the rest": 3}, "shares_of_the_lowest_empty_state_percent": {"C 2p": 76, "P 3p": 6, "B 2p": 2, "Br 4p": 2, "H 1s": 1, "the rest": 13}}, "structure": {"cell": {"a": 6.698, "b": 11.14, "c": 15.69, "beta": 111.39}, "sites": [["C", "4e", 0.0079, 0.2144, 0.1278], ["C", "4e", 0.0362, 0.2284, 0.5587], ["C", "4e", 0.3855, 0.1083, 0.0725], ["C", "4e", 0.4492, 0.0735, 0.6568], ["C", "4e", 0.4557, 0.1335, 0.5846], ["C", "4e", 0.456, 0.5961, 0.3467], ["H", "4e", 0.0781, 0.6627, 0.9826], ["H", "4e", 0.1216, 0.1489, 0.1694], ["H", "4e", 0.1311, 0.7322, 0.3545], ["H", "4e", 0.3189, 0.0314, 0.0286], ["H", "4e", 0.3288, 0.0922, 0.686], ["H", "4e", 0.3873, 0.5084, 0.3236], ["H", "4e", 0.3897, 0.6717, 0.3017], ["H", "4e", 0.4241, 0.614, 0.945], ["H", "4e", 0.435, 0.5034, 0.8118], ["B", "4e", 0.1932, 0.2394, 0.3978], ["P", "4e", 0.2681, 0.2493, 0.5296], ["Br", "4e", 0.0176, 0.6285, 0.66], ["Br", "4e", 0.0616, 0.0758, 0.3596], ["Br", "4e", 0.4683, 0.2409, 0.8741]], "relaxed_in": "r²SCAN+rVV10", "starting_structure": "a measured one from the Crystallography Open Database"}, "ground_state": {"method": "r²SCAN+rVV10", "program": "our DFT code", "energy_above_hull_meV_per_atom": 176, "magnetic_order": "none"}, "notes_on_the_results": {"notes": ["Part of C 2p lies far down, among the s bands, which pull its lower mark down to −9.2 eV, and can pull its centre too, which comes out at −4.13 eV, so neither is given as a value.", "Part of B 2p lies far down, among the s bands, which pull its lower mark down to −13.8 eV, and can pull its centre too, which comes out at −5.59 eV, so neither is given as a value.", "Part of P 3p lies far down, among the s bands, which pull its lower mark down to −11.8 eV, and can pull its centre too, which comes out at −5.26 eV, so neither is given as a value."]}, "run_times": {"this_property": ["Our DFT code, r²SCAN+rVV10 single point with density of states (80 atoms, 36 k-points, 180-point k-mesh for the density of states): 4.5 min on 16 vCPUs (Intel Xeon)."]}}